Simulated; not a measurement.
{"formula": "HfTi3N4", "space_group": "Pm-3m", "property": "electron–phonon coupling and superconductivity", "method": {"name": "Harmonic phonons and their coupling to the electrons by linear response in r²SCAN, without spin–orbit coupling, and then the isotropic Eliashberg equations, with an assumed μ* of 0.13, the conventional value (arXiv:cond-mat/9604124), which we take at the phonons' root mean square energy", "program": "dft", "known_error": "In our tests on 39 superconductors it gave 0.3 to 5.5 times the measured transition temperature, and typically 1.3 times, on 20 its λ was typically 1.5 times the value inferred from experiment, and a few metals that hardly superconduct, or don't, got transitions of up to 12 K."}, "notes": ["The mesh of phonons stands for a supercell 13 Å wide. The electrons' smearing of 0.4 eV, with which the phonons were calculated, can hide a weak charge-density wave.", "Our own script gets the gap at 0 K, which is Δ and not 2Δ, from the isotropic transition by Mitrović's fit, the coherence length from that gap, and the penetration depth from λ and the plasma energy, as means over directions for a crystal without defects."], "caution": "Some of these results are doubtful; see the notes after them.", "values": {"electron_phonon_coupling_lambda": 0.87, "lambda_by_the_element_that_moves": {"Hf": 0.14, "Ti": 0.54, "N": 0.2}, "three_lowest_branches_share_of_lambda_percent": 25, "most_strongly_coupled_share_of_the_zone_that_gives_half_of_lambda_percent": 37, "superconducting_temperature_K": 14, "superconducting_temperature_at_other_mu_star_K": {"0.10": 17, "0.16": 11}, "superconducting_temperature_anisotropic_K": 14, "superconducting_temperature_by_mcmillans_formula_K": 15, "superconducting_temperature_by_allen_and_dynes_formula_K": 15, "superconducting_gap_meV": 2.2, "gap_spread_percent": 34, "london_penetration_depth_nm": 35, "coherence_length_nm": 37, "sommerfeld_coefficient_with_phonon_enhancement_mJ_per_K2_per_mol_of_formula_units": 15, "states_of_both_spins_at_fermi_level_per_eV_per_atom": 0.42, "plasma_energy_eV": 7.6, "root_mean_square_fermi_speed_1e6_m_per_s": 0.74, "coupling_weighted_logarithmic_mean_phonon_energy_meV": 28, "coupling_weighted_root_mean_square_phonon_energy_meV": 36, "lambda_times_mean_square_phonon_energy_meV2": 1100, "phonon_energy_below_which_half_of_lambda_lies_meV": 25, "highest_phonon_energy_meV": 90}, "structure": {"cell": {"a": 4.325}, "sites": [["Hf", "1a", 0, 0, 0], ["Ti", "3c", 0, 0.5, 0.5], ["N", "1b", 0.5, 0.5, 0.5], ["N", "3d", 0.5, 0, 0]], "relaxed_in": "r²SCAN", "starting_structure": "an ordered model of a disordered alloy, made by putting other elements into a structure from the Materials Project or the Crystallography Open Database and relaxing it with the learned potential PET-OMat"}, "ground_state": {"method": "r²SCAN", "program": "dft", "energy_above_hull_meV_per_atom": 37, "magnetic_order": "none"}, "notes_on_the_results": {"notes": ["The anisotropic transition temperature is from equations that let the gap vary over the Fermi surface, and follow the density of states away from the Fermi level. At a quarter of that temperature, the middle 90% of the states at the Fermi level have gaps of 1.83 to 2.61 meV, a spread of 34% of their mean.", "With an eighth of the points on the mesh for the Fermi surface, λ comes out 3% lower, and the transition 0.8 K lower. The full mesh's density of states is within 3% of the converged one. The phonons' own mesh wasn't refined. The phonons were calculated directly at none of the wavevectors that would double the primitive cell, so an instability there could be missed.", "The remaining notes are on the crystal's structure and ground state.", "Another structure of this formula, one from Alexandria in space group Cmmm, lies 6 meV per atom below the crystal."]}, "run_times": {"this_property": ["r²SCAN single point, 2 runs (8 atoms): 5 s (108 k-points) and 8 s (1,024 k-points) on 4 vCPUs (AMD EPYC).", "r²SCAN relaxation (8 atoms, 500 k-points, 3 steps): 7 s on 4 vCPUs (AMD EPYC).", "r²SCAN DFPT electron–phonon coupling with its ground state, Boltzmann resistivity and Eliashberg equations (8 atoms, 9×9×9 k-mesh, 3×3×3 q-mesh, 20×20×20 fine k- and q-mesh): 29 min on 60 vCPUs (AMD EPYC).", "Together these used 29 vCPU-hours."]}}